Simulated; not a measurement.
{"formula": "Cu3NbTe4", "space_group": "P-43m", "property": "point defect", "of": {"defect": "Te vacancy"}, "method": {"name": "HSE06 supercell at one k-point, with the atoms held where r²SCAN+rVV10 left them after a search in PBEsol, and corrected for its size", "program": "VASP 6.6.1, with our DFT code for the band gap and the permittivities, and pydefect 0.10.1 for the correction", "known_error": "Seven anion vacancies' levels were 0.5 eV from measured ones on average."}, "notes": ["Charges from +2 to −2 were calculated, in a supercell of 48 atoms whose images lie 10.2 Å apart. There, at one mean-value k-point, away from Γ, VASP relaxed eleven defect structures with PBEsol, and then, with r²SCAN+rVV10, the best at each charge that the defect held. A relaxation stops, often at its first step in the second functional, once it is predicted to gain under 4 meV more in the first or 8 meV in the second, and that gain is counted. One that runs out of steps may have up to 50 meV left. The size correction (after Kumagai and Oba) uses a static permittivity of 9.8.", "The remaining notes are on the crystal's structure and ground state.", "r²SCAN+rVV10 puts Cu's and Ag's filled d levels too high, so such a compound's gap is typically 0.6 to 1.1 eV too narrow, and can close."], "caution": "Some of these results are doubtful; see the notes after them.", "values": {"host_band_gap_eV": 1.52, "stable_charges": [1, 0, -1], "transition_levels": [{"charges": "+1/0", "above_valence_band_eV": 0.61, "below_conduction_band_eV": 0.91}, {"charges": "0/-1", "above_valence_band_eV": 1.46, "below_conduction_band_eV": 0.06}]}, "structure": {"cell": {"a": 5.906}, "sites": [["Cu", "3c", 0, 0.5, 0.5], ["Nb", "1b", 0.5, 0.5, 0.5], ["Te", "4e", 0.2408, 0.2408, 0.2408]], "relaxed_in": "r²SCAN+rVV10", "starting_structure": "a calculated one from the Materials Project"}, "ground_state": {"method": "r²SCAN+rVV10", "program": "our DFT code", "energy_above_hull_meV_per_atom": 0, "magnetic_order": "none"}, "notes_on_the_results": {"notes": ["VASP then ran HSE06 on five of the defect's structures and on the perfect cell, with the atoms held. Those are the states that were stable in r²SCAN or might become so, and the hybrid hasn't tested any other charge. The valence-band top is the perfect cell's highest level, moved by r²SCAN's step from its k-point to the true top, and the gap of 1.5 eV is HSE06's by our DFT code. These values leave out spin–orbit coupling, which narrows the ground state's gap by 0.08 eV.", "As the Fermi level rises through the gap, the defect's charge goes from +1 to 0, then −1. (+1/0) lies 0.61 eV above the valence-band top and 0.91 eV below the conduction-band bottom. (0/−1) lies 1.46 eV above the valence-band top and 0.06 eV below the conduction-band bottom.", "Counting from the valence-band top, the study from r²SCAN+rVV10's energies, in the same gap, has (+1/0) at 0.71 eV; (0/−1) at 1.36 eV.", "At a charge of +1, with one unpaired electron and 78% of the atoms' spin on one Nb, its 3 nearest Cu (at first 2.59 Å away) move about 0.35 Å outwards, and its nearest Nb (at first 2.65 Å away) moves about 0.05 Å outwards. At a charge of 0, its 3 nearest Cu (at first 2.59 Å away) move by up to 0.3 Å inwards, and its nearest Nb (at first 2.65 Å away) moves about 0.1 Å outwards. At a charge of −1, with one unpaired electron and 68% of the atoms' spin on one Nb, its 3 nearest Cu (at first 2.59 Å away) move by 0.1 to 0.6 Å inwards, and its nearest Nb (at first 2.65 Å away) moves about 0.05 Å outwards.", "The level (0/−1) lies so near the conduction-band bottom that the charge −1 may not be stable."]}, "run_times": {"this_property": ["Our DFT code, r²SCAN single point, 2 runs (8 atoms): 13 s (256 k-points) and 15 s (54 k-points) on 4 vCPUs.", "Our DFT code, r²SCAN single point with band energies, 3 runs (8 atoms): from 7 s (54 k-points, bands at 19 k-points) to 11 s (5×5×5 k-mesh, bands at 4 k-points) on 4 vCPUs (Intel Xeon), summing to 26 s.", "Our DFT code, HSE06 single point with band energies (8 atoms, 5×5×5 k-mesh, bands at 5 k-points): 77 s on 16 vCPUs (AMD EPYC).", "Our DFT code, r²SCAN DFPT Γ-point phonons, permittivity and Born charges with their ground state (8 atoms, 5×5×5 k-mesh, further k-points of its own for the field's response): 90 s on 16 vCPUs (AMD EPYC).", "pydefect, finite-size charge corrections, 17 runs: 1 to 3 s each on 4 vCPUs (AMD EPYC), summing to 34 s.", "Its runs, timed or not, include those on the perfect crystal, and the semilocal search for the defect's structures."]}}